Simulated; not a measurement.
{"formula": "EuThF6", "space_group": "Cmme", "property": "orbital make-up of the electronic states", "method": {"name": "r²SCAN, with Löwdin's projections of the states", "program": "our DFT code", "known_error": "In our tests on 61 crystals, our DFT code and VASP agreed within 0.05 eV on a centre and 1 point on a share nine times in ten, but another choice of orbitals often changes a share by 10 to 60% of itself, and typically moves a centre by 0.1 eV, or by 0.3 for an early metal's d and 0.7 for a metal's p."}, "notes": ["Our DFT code projects the states on free atoms' orbitals, made orthogonal by Löwdin's method, and our own script averages over energy, so counts and shares are approximate.", "A shell's centre is the mean energy of the middle 80% of its filled states, over all its element's atoms, and its marks are the means around their 10% and 90% points. Its count includes its share of the bonds, so a formally empty shell has one too.", "What a shell has below the lowest energy that is counted, as in the 2s bands of N, O and F, is left out, so its count can be short.", "Energies are from the valence-band top, and states are counted down to −12 eV. A shell may have gaps between its marks, so its centre is a mean and needn't be a level. Weight in a distant band can pull a mark far out, and the centre too.", "The shares of the highest filled and the lowest empty state are means over any states that are degenerate with them. Those within 0.3 eV can differ, since a flatter band nearby can outweigh that state.", "In reality the 5f states of Th are much changed by spin–orbit coupling and by correlation, which are left out, so their figures are only a rough guide.", "The rest of the states lies in shells that aren't named, such as most elements' outer s, or in no orbital, as between the atoms. Most metals' empty p shells aren't projected on, so their neighbours' counts and shares take in part of that weight.", "The d shells of Eu and Th are wide enough to take in part of the neighbours' states, so their weight in the filled states can be too high.", "The f shell of Th is empty in the free atom, so its count is mixed in from other states, and its weight in the filled states depends much on the projection.", "r²SCAN puts the empty f levels of Th too low, so their share of the lowest empty states can be too high.", "These states are calculated without spin–orbit coupling, which would split Eu 4f, Th 5f and Th 6d.", "The remaining notes are on the crystal's structure and ground state.", "r²SCAN can make the volume of a compound of divalent Eu 5% too small.", "r²SCAN puts europium's filled 4f states too high, so the real gap may be much wider than r²SCAN's.", "With spin–orbit coupling a gap in r²SCAN is usually too narrow, so it needn't be nearer the real one than the gap without.", "r²SCAN can choose the wrong magnetic order, or give one to a crystal that really has none."], "caution": "The crystal's structure or ground state is in some doubt; see the notes after the results.", "values": {"filled_shells": {"Eu 5d": {"electrons_per_atom": 0.6, "centre_eV": -8.19, "lower_mark_eV": -9.2, "upper_mark_eV": -7.1}, "Eu 4f": {"electrons_per_atom": 7.0, "centre_eV": -0.05, "lower_mark_eV": -0.1, "upper_mark_eV": 0.0}, "Th 6d": {"electrons_per_atom": 1.1, "centre_eV": -8.74, "lower_mark_eV": -9.4, "upper_mark_eV": -7.5}, "Th 5f": {"electrons_per_atom": 0.6, "centre_eV": -7.8, "lower_mark_eV": -8.8, "upper_mark_eV": -6.9}, "F 2p": {"electrons_per_atom": 5.5, "centre_eV": -7.75, "lower_mark_eV": -9.0, "upper_mark_eV": -6.8}}, "shares_within_0.3_eV_of_the_valence_band_top_percent": {"Eu 4f": 99}, "shares_within_0.3_eV_of_the_conduction_band_bottom_percent": {"Th 5f": 94, "F 2p": 3, "Th 6d": 2, "Eu 5d": 1, "the rest": 1}, "shares_of_the_highest_filled_state_percent": {"Eu 4f": 98, "F 2p": 1, "Eu 5d": 1}, "shares_of_the_lowest_empty_state_percent": {"Th 5f": 98, "F 2p": 1}, "other_spins_edge_below_the_valence_band_top_eV": 6.4, "other_spins_edge_above_the_conduction_band_bottom_eV": 0.0, "top_and_bottom_have_opposite_spins": false}, "structure": {"cell": {"a": 8.152, "b": 11.442, "c": 5.601}, "sites": [["Eu", "4g", 0, 0.25, 0.4689], ["Th", "4a", 0.25, 0, 0], ["F", "8m", 0, 0.0867, 0.1591], ["F", "16o", 0.1823, 0.1326, 0.7205]], "relaxed_in": "r²SCAN", "starting_structure": "a calculated one, made by putting other elements into a structure from the Materials Project or the Crystallography Open Database and relaxing it with the learned potential PET-OMat"}, "ground_state": {"method": "r²SCAN", "program": "our DFT code", "energy_above_hull_meV_per_atom": 13, "magnetic_order": "ferromagnetic", "kind_of_order_is_decided_in_this_method": false}, "notes_on_the_results": {"notes": ["The remaining notes are on the crystal's structure and ground state.", "The magnetic order is undecided, since the lowest states are too close to rank with confidence."]}, "run_times": {"this_property": ["Our DFT code, r²SCAN single point with density of states (16 atoms, 80 k-points, 810-point k-mesh for the density of states, spin-polarised): 75 s on 16 vCPUs (Intel Xeon)."]}}